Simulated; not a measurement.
{"formula": "GaAl2P3", "space_group": "Cc", "property": "electric field gradients and quadrupole couplings", "method": {"name": "r²SCAN", "program": "dft", "known_error": "In our tests on 74 crystals, 83 quadrupole couplings of various elements lay typically 10% from the measured ones, and within 25% four times in five, though small ones can be far off."}, "notes": ["The gradients are for atoms at rest. Vzz is the tensor's principal value of largest size. A coupling is the size of eQVzz/h, for the isotope's tabulated quadrupole moment Q (Stone, IAEA, INDC(NDS)-0833, 2021). A site's number counts its element's sites in the structure's order.", "The remaining notes are on the crystal's structure and ground state.", "The gap in r²SCAN is typically 20 to 30% too narrow, by our tests."], "caution": "Some of these results are doubtful; see the notes after them.", "structure": {"cell": {"a": 6.702, "b": 11.606, "c": 6.701, "beta": 109.48}, "sites": [["Ga", "4a", 0, 0.083, 0], ["Al", "4a", 0.0002, 0.2499, 0.5001], ["Al", "4a", 0.4996, 0.0834, 0.5], ["P", "4a", 0.3749, 0.4168, 0.1252], ["P", "4a", 0.3752, 0.2503, 0.6251], ["P", "4a", 0.3749, 0.0834, 0.125]], "relaxed_in": "r²SCAN", "starting_structure": "a calculated one from the Alexandria database"}, "values": {"sites": {"Ga": {"Vzz_1e21_V_per_m2": -0.191, "asymmetry": 0.88, "isotope": "69Ga", "quadrupole_coupling_size_MHz": 0.79, "highest_NQR_line_MHz": 0.443}, "Al1": {"Vzz_1e21_V_per_m2": -0.027, "asymmetry": 0.94, "Vzz_axis": "at 16° to its shortest bond (to P)", "isotope": "27Al", "quadrupole_coupling_size_MHz": 0.097, "highest_NQR_line_MHz": 0.026}, "Al2": {"Vzz_1e21_V_per_m2": 0.014, "asymmetry": 0.36, "Vzz_axis": "at 37° to its shortest bond (to P)", "isotope": "27Al", "quadrupole_coupling_size_MHz": 0.049, "highest_NQR_line_MHz": 0.014}, "P1": {"Vzz_1e21_V_per_m2": -2.16, "asymmetry": 0.93}, "P2": {"Vzz_1e21_V_per_m2": 2.13, "asymmetry": 0.03}, "P3": {"Vzz_1e21_V_per_m2": 2.12, "asymmetry": 0.02}}}, "ground_state": {"method": "r²SCAN", "program": "dft", "energy_above_hull_meV_per_atom": 3, "magnetic_order": "none"}, "notes_on_the_results": {"notes": ["By Löwdin's projections, Al1's p orbital along the axis of Vzz holds 0.58 electrons, and the two across it 0.58 each on average; Al2's p orbital along the axis of Vzz holds 0.58 electrons, and the two across it 0.57 each on average. These counts move charge from anions to cations, so they compare only between sites with like neighbours, and to about 0.03 electron. In our tests an imbalance of under 0.2 electron followed the gradient poorly.", "Where the asymmetry is near 1, Vzz's sign and axis say little."]}, "run_times": {"this_property": ["r²SCAN single point with electric field gradients (12 atoms, 180 k-points): 13 s on 4 vCPUs (AMD EPYC).", "r²SCAN single point (12 atoms, 180 k-points): 20 s on 4 vCPUs (AMD EPYC).", "Together these used 2.2 vCPU-minutes."]}}